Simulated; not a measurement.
{"formula": "Ge", "space_group": "Fd-3m", "property": "relaxed structure and ground state", "method": {"name": "vdW-DF-cx", "program": "VASP 6.6.1", "in_general": "The crystal is relaxed with density functional theory in VASP, a plane-wave PAW code, using vdW-DF-cx, a nonlocal van der Waals functional, with spin. DFT starts from a learned potential's guess (PET-MAD or PET-OMat) where that lies near the starting structure, and from the starting structure too where the guess goes far. A few collinear magnetic orders are tried wherever a moment survives, and the relaxation keeps the starting symmetry unless such an order lowers it. All this is at 0 K, for perfectly ordered crystals, without zero-point energy, spin–orbit coupling or a Hubbard U. VASP gives the energies, forces and stresses, and our own optimiser moves the atoms and the cell, with the stress corrected for the finite cutoff."}, "structure": {"origin_choice": 2, "cell": {"a": 5.68}, "sites": [["Ge", "8a", 0.125, 0.125, 0.125]], "relaxed_in": "vdW-DF-cx", "starting_structure": "a measured one from the Crystallography Open Database", "before_relaxation": {"space_group": "Fd-3m", "origin_choice": 2, "cell": {"a": 5.658}, "sites": [["Ge", "8a", 0.125, 0.125, 0.125]]}}, "values": {"volume_Å3_per_atom": 22.91, "density_g_per_cm3": 5.26, "formation_energy_eV_per_atom": 0.0, "band_gap_eV": 0.0, "magnetic_order": "none"}, "measured": ["Measured at 298 K: a = 5.658 Å (Hom et al., Journal of Applied Crystallography, 1975; COD 9011999). The relaxed volume is 1.2% larger."], "notes_on_the_results": {"notes": ["Relaxed Ge: space group Fd-3m, 2 atoms in the primitive cell, 22.91 Å³ per atom, 5.26 g/cm³", "Neighbours: Ge has 4 Ge at 2.46 Å [tetrahedron].", "Formation energy: 0.000 eV per atom, from Ge (space group Fd-3m).", "Magnetism: no moments survive from a start with parallel spins.", "Band gap (vdW-DF-cx): none, or under 0.05 eV, as the valence and conduction bands touch or nearly do. The density of states at the Fermi level, averaged over about 0.1 eV, is under 0.02 per eV per atom."]}, "run_times": {"this_calculation": ["VASP, vdW-DF-cx single point (2 atoms, 5×5×5 k-mesh, spin-polarised, light settings): 16 s on 16 vCPUs (Intel Xeon).", "The learned potential PET-OMat, finite-difference Hessian to precondition DFT's relaxation, 2 runs (2 atoms): 5 to 6 s each on 4 vCPUs (Intel Xeon).", "VASP, vdW-DF-cx relaxation, 2 runs (2 atoms): 43 s (1,024 k-points, 3 steps) and 1.7 min (13×13×13 k-mesh, 6 steps) on 16 vCPUs.", "VASP, vdW-DF-cx single point with band energies (2 atoms, 1,024 k-points, bands at 368 k-points): 45 s on 16 vCPUs (AMD EPYC).", "Together these used 56 vCPU-minutes."]}}